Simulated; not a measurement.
{"formula": "YTi", "space_group": "Pbcm", "property": "magnetocrystalline anisotropy and orbital moments", "method": {"name": "r²SCAN with spin–orbit coupling, in the projected form, by second variation, summed by tetrahedra, without the spins' canting", "program": "dft", "known_error": "On 20 ferromagnetic metals in our tests, given their measured structures and orders, it had the measured easy direction for 16 and the anisotropy constant within a factor of two for 10, but another order can reverse its sign. r²SCAN has no unique form for spins that can tilt. On 60 random magnets with small cells, in the DFT code but with smearing, older PAW data and coarser k-meshes, the spin–orbit part in its multicollinear form, which we trust less, differed from the projected form's by a median of 21%, and had the other sign for 6."}, "notes": ["The anisotropy is for 0 K, and includes the dipolar energy. We haven't tested the orbital moments against measurements.", "The remaining notes are on the crystal's structure and ground state.", "r²SCAN can give a metal moments that are too large, or that the real one lacks, and can choose the wrong order."], "values": {"anisotropy_constant_MJ_per_m3": 0.031, "anisotropy_energy_meV_per_magnetic_atom": 0.0099, "easy_axis": "b", "hard_axis": "a", "direction_is_clear_of_the_k_point_error": true, "orbital_moments_μB": {"spins along b": {"Y": -0.003, "Ti": -0.013}, "spins along c": {"Y": -0.002, "Ti": -0.014}}}, "structure": {"cell": {"a": 8.022, "b": 5.122, "c": 5.003}, "sites": [["Y", "4d", 0.1775, 0.0127, 0.25], ["Ti", "4d", 0.4264, 0.5649, 0.25]], "relaxed_in": "r²SCAN", "starting_structure": "a calculated one from the Open Quantum Materials Database"}, "ground_state": {"method": "r²SCAN", "program": "dft", "energy_above_hull_meV_per_atom": 94, "magnetic_order": "antiferromagnetic"}, "notes_on_the_results": {"notes": ["In the calculated order, spins are parallel out to 2.82 Å, and opposed in all of the Ti–Ti pairs at 2.85 Å and in all at 3.14 Å. The real crystal's pattern can be another.", "Spin–orbit coupling is added to the collinear state by second variation. In r²SCAN the spin moments within atomic spheres are Y ±0.05, Ti ±0.90 μB.", "The easiest direction is b. Spins along c cost 0.0099 meV per magnetic atom more, and along a, the hardest, 0.0154. The barrier between the first two is K = 0.0308 MJ/m³, to within about 0.0037 from the k-points and how they are summed.", "In meV per magnetic atom, the energy along c less that along b is made of −0.0034 from spin–orbit coupling in second variation with smearing, +0.0001 from removing the smearing and +0.0132 from the dipolar fields between the atoms (without a sample's shape). Half the change in each element's spin–orbit energy is Y −0.0004, Ti −0.0029. That splits what two elements cause together equally between them, and would add up to the first part if second order were exact.", "Orbital moments are means over a site's atoms, projected on orthogonalised (Löwdin) atomic orbitals, in second variation, and positive where parallel to the atom's spin.", "The dipolar part is summed over the spin density of the run without spin–orbit coupling. It leaves out each atom's field on itself, taking an atom to be all the points that lie nearest to it. With touching spheres as the atoms, it would be +0.0138 meV per magnetic atom, in place of +0.0132.", "In its projected form, r²SCAN sees the spin density only along the direction that is being tested, so a tilt of the spins away from that direction has no exchange field. Symmetry lets the spins cant when they lie along some of these directions. The projected form leaves out the energy of that canting, which can exceed the whole anisotropy, and reverse its sign.", "The finest k-mesh has 1,536 points. The directions' energies are summed on it by tetrahedra, which have no smearing but converge more slowly with the k-mesh. The density, the spin and orbital moments and the elements' shares have a Gaussian smearing of 0.1 eV. The PAW data and the cutoff, of 396 eV, are the defaults of the DFT code."]}, "run_times": {"this_property": ["r²SCAN single point (8 atoms, 192 k-points, spin-polarised): 51 s on 4 vCPUs (Intel Xeon).", "NumPy and SciPy, dipolar sum over the spin density: 5 s on 4 vCPUs (Intel Xeon).", "r²SCAN single point with force-theorem magnetic anisotropy, continued from the converged state (8 atoms, 192 k-points, 1,536-point k-mesh for the non-self-consistent bands, spin-polarised): 5.2 min on 4 vCPUs (Intel Xeon).", "Together these used 25 vCPU-minutes."]}}